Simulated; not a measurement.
{"subject": "Diffusion of Ta in place of Si, with one Si vacancy, along the Σ5 (310)[001] symmetric tilt boundary of NiSi2 (fluorite)", "series": ["Vacancies, alone or with a guest, diffusing along the Σ5 (310)[001] symmetric tilt boundary of NiSi2 (fluorite), in which the moving element changes", "Diffusion of Ta in place of Si, with one Si vacancy, along grain boundaries of NiSi2 (fluorite), in which the boundary changes"], "method": "Plane-wave PAW r²SCAN, at a cutoff of 480 eV, with no spin–orbit coupling, zero-point energy, tunnelling or entropy. The periodic cell has 168 sites and one defect, 10.1 Å from its images. Its size is fixed, as are the atoms at its second boundary, 12.3 Å away. The perfect crystal's cell has 96 sites, and meshes that are about as dense. A learned potential proposed the defect's forms and the hops between them, some of several atoms at once, within about 4.5 Å of the boundary. An optimiser of ours then relaxed on r²SCAN's forces the forms that might be lowest, and the forms and saddles of the lowest routes, aiming at 0.03 eV/Å, on 4 k-points and with a Gaussian smearing of 0.25 eV. Those runs had no spin. It passed by those of the host's hops that the potential, corrected by the case's DFT results, put about 0.3 eV or more under their route's top. Hops in which atoms pass from site to site in a ring round the cell, or that take an antisite about half its width from the rest of the defect, were left out. Each relaxed hop was traced from end to end, in steps that move no atom by more than about 1 Å, so a short one may have no points but its ends and its top. No frequencies were calculated. Each energy is a single point on 28 k-points, with a search for lower electronic states, extrapolated from a smearing of 0.15 eV. There the program solves a few k-points and interpolates to the rest, and the search's trials take a coarser mesh. The other methods are such single points on r²SCAN's deciding structures, on 28 k-points, scaled to their own volume of NiSi2: PBEsol (360 eV, lengths × 1.0007) and RPBE (360 eV, lengths × 1.0174). Lengths, charges and moments are r²SCAN's. A route is a chain of hops that carries Ta on without end, at least partly along the named direction, and its migration barrier is its highest point over that defect's lowest form. A guest and its vacancy or extra atom travel together, within about half the cell's width, so routes on which they part are left out. Of the host's atoms only Si was sent from site to site, so forms and routes with antisites weren't sought, though any that turned up count. They could raise or lower the barrier. Each migration barrier counts from the lowest state in its own cell, so where the boundary binds the mover it can have a higher one than the crystal and still carry more.", "known_errors": "In random cases without a gap, a second search, twice as hard and on another potential, changed the easiest direction's value by 0.03 eV on average (2% of the mean value), and by over 0.1 eV in 4 of 32, and the other direction's by 0.02 eV on average (1% of the mean value), and by over 0.1 eV in 3 of 32. In tests, mostly of metals' grain boundaries, a new search in a cell of about twice the area changed the easiest direction's value by 0.15 eV on average (8% of the mean value), and by over 0.1 eV in 7 of 12, and the other direction's by 0.13 eV on average (6% of the mean value), and by over 0.1 eV in 3 of 11. One ordered boundary or interface at 0 K isn't a real one, which is more disordered and has many routes. ", "lab_check": "Too few measurements could be compared to pass or fail our migration barriers in conducting compounds. The mean error of r²SCAN was 1.56 eV for 3 loosely measured activation energies of guests in films of TiN (205% of their size, with all of ours too high). Such measurements disagree widely, and a film may have open gaps between its grains.", "clean_boundary": {"method": "r²SCAN", "crystal": "fluorite", "sigma": 5, "disorientation_deg": 36.87, "energy_J_m2": 0.841, "excess_volume_A": 0.36, "roomiest_hole_radius_A": 2.58, "roomiest_hole_radius_in_the_bulk_A": 2.33, "repeat_in_coincidence_cells": 1, "found_by": "A search of 4,698 trials on interatomic potentials, ranked by the learned PET-MAD, varied the grains' slide, the boundary's number of atoms and its repeat, at the crystal's composition. r²SCAN relaxed the lowest candidates, and this is the lowest of those that ended soundly, or the simplest that ties with it."}, "doubts": ["At the boundary a lone Si vacancy's lowest form has antisites in r²SCAN. Those weren't sought systematically beside the guest, so the pair may be only metastable, and its values don't compare with that vacancy's.", "Some of these results are doubtful; see the notes after them."], "in_the_perfect_crystal": [{"defect": "Ta in place of Si, with one Si vacancy", "searched": {"PET-MAD": {"starts": 109, "forms": 15, "paths": 95}, "r²SCAN": {"forms": 4, "paths": 2}}, "forms": [{"form": "A", "Ta": {"neighbours_A": {"Si": [2.48, 2.48, 2.48, 2.48, 2.48, 2.48], "Ni": [2.78, 2.78, 2.78, 2.78, 2.78, 2.78]}, "next_atom_beyond_those_A": 4.38, "Voronoi_volume_A3": 13.9, "from_the_nearest_Si_site_A": 2.33, "Bader_charge_e": 1.04}, "emptiest_Si_site_before_it_was_emptied": {"neighbours_A": {"Ni": [2.33, 2.33, 2.33, 2.33], "Si": [2.69, 2.69, 2.69, 2.69, 2.69, 2.69]}, "next_atom_beyond_those_A": 3.81, "Voronoi_volume_A3": 14.0}, "nearest_atom_to_that_site_now_A": 2.33, "Ta_to_that_A": 2.33, "over_the_lowest_form_eV": {"r²SCAN": 0.0}}, {"form": "B", "Ta": {"neighbours_A": {"Ni": [2.4, 2.44, 2.44, 2.46], "Si": [2.69, 2.7, 2.72, 2.72, 2.72, 2.72]}, "next_atom_beyond_those_A": 3.83, "Voronoi_volume_A3": 14.9, "from_the_nearest_Si_site_A": 0.03, "Bader_charge_e": 1.3}, "emptiest_Si_site_before_it_was_emptied": {"neighbours_A": {"Ni": [2.33, 2.33, 2.33, 2.33], "Si": [2.69, 2.69, 2.69, 2.69, 2.69, 2.69]}, "next_atom_beyond_those_A": 3.81, "Voronoi_volume_A3": 14.0}, "nearest_atom_to_that_site_now_A": 2.42, "Ta_to_that_A": 3.78, "over_the_lowest_form_eV": {"r²SCAN": 0.44}}, {"form": "C", "Ta": {"neighbours_A": {"Ni": [2.4, 2.41, 2.47, 2.47], "Si": [2.72, 2.72, 2.72, 2.72, 2.83]}, "next_atom_beyond_those_A": 3.63, "Voronoi_volume_A3": 16.5, "from_the_nearest_Si_site_A": 0.17, "Bader_charge_e": 1.34}, "emptiest_Si_site_before_it_was_emptied": {"neighbours_A": {"Ni": [2.33, 2.33, 2.33, 2.33], "Si": [2.69, 2.69, 2.69, 2.69, 2.69, 2.69]}, "next_atom_beyond_those_A": 3.81, "Voronoi_volume_A3": 14.0}, "nearest_atom_to_that_site_now_A": 2.43, "Ta_to_that_A": 2.53, "over_the_lowest_form_eV": {"r²SCAN": 0.78}}], "main_hops": [{"hop": 1, "between_forms": ["C", "C"], "atoms_that_move_A": [["Ta", 2.36]], "Ta_at_the_top": {"neighbours_A": {"Ni": [2.35, 2.35]}, "next_atom_beyond_those_A": 2.92, "Voronoi_volume_A3": 17.9, "Bader_charge_e": 1.32, "moment_muB": 0.64}, "top_over_its_two_ends_eV": {"r²SCAN": [0.8, 0.8]}, "top_over_the_lowest_form_eV": {"r²SCAN": 1.58}}, {"hop": 2, "between_forms": ["B", "C"], "atoms_that_move_A": [["Si", 2.5]], "Si_at_the_top": {"neighbours_A": {"Ni": [2.18, 2.23]}, "next_atom_beyond_those_A": 2.56, "Voronoi_volume_A3": 17.1, "Bader_charge_e": 0.31}, "top_over_its_two_ends_eV": {"r²SCAN": [1.22, 0.88]}, "top_over_the_lowest_form_eV": {"r²SCAN": 1.66}}], "lowest_route_in_any_direction": {"hops_in_a_repeat": 10, "repeat_A": 5.38, "highest_hop": 2, "migration_barrier_eV": {"r²SCAN": 1.66, "PBEsol": 1.44, "RPBE": 1.52}}}], "at_the_boundary": [{"defect": "Ta in place of Si, with one Si vacancy", "searched": {"PET-MAD": {"starts": 662, "forms": 470, "paths": 718}, "r²SCAN": {"forms": 66, "paths": 43, "further_tops_looked_at": 24}}, "forms": [{"form": "A", "Ta": {"height_A": 0.79, "neighbours_A": {"Si": [2.52, 2.62, 2.66, 2.67, 2.68, 2.72, 2.74, 2.83, 3.18], "Ni": [2.97, 3.18]}, "next_atom_beyond_those_A": 3.58, "Voronoi_volume_A3": 16.3, "from_the_nearest_Si_site_A": 0.92, "Bader_charge_e": 1.09}, "antisites": ["Ni on Si, 2.3 Å from the empty site"], "atoms_between_sites": ["Ni", "Ta"], "element_of_the_empty_site": "Ni", "emptiest_Si_site_before_it_was_emptied": {"height_A": 3.69, "neighbours_A": {"Ni": [2.28, 2.29, 2.33, 2.35], "Si": [2.65, 2.66, 2.71, 2.73, 2.75, 2.78]}, "next_atom_beyond_those_A": 3.69, "Voronoi_volume_A3": 14.1}, "nearest_atom_to_that_site_now_A": 0.44, "Ta_to_that_A": 3.4, "host_atoms_well_off_their_sites": 2, "over_the_lowest_form_eV": {"r²SCAN": 0.0}}, {"form": "B", "Ta": {"height_A": 0.84, "neighbours_A": {"Ni": [2.51, 2.66, 2.86, 3.01, 3.14], "Si": [2.52, 2.77, 2.79, 3.03]}, "next_atom_beyond_those_A": 3.15, "Voronoi_volume_A3": 18.1, "from_the_nearest_Si_site_A": 1.09, "Bader_charge_e": 1.32}, "emptiest_Si_site_before_it_was_emptied": {"height_A": 2.14, "neighbours_A": {"Ni": [2.26, 2.27, 2.28], "Si": [2.37, 2.61, 2.66, 2.66, 2.72, 2.73]}, "next_atom_beyond_those_A": 3.46, "Voronoi_volume_A3": 14.0}, "nearest_atom_to_that_site_now_A": 1.33, "Ta_to_that_A": 1.33, "over_the_lowest_form_eV": {"r²SCAN": 0.67}}, {"form": "C", "Ta": {"height_A": 0.64, "neighbours_A": {"Si": [2.53, 2.54, 2.54, 2.58, 2.59, 2.73], "Ni": [2.58, 2.79, 2.9, 2.94, 3.03, 3.21]}, "next_atom_beyond_those_A": 3.62, "Voronoi_volume_A3": 16.0, "from_the_nearest_Si_site_A": 2.24, "Bader_charge_e": 1.14}, "emptiest_Si_site_before_it_was_emptied": {"height_A": 1.84, "neighbours_A": {"Ni": [2.33, 2.33, 2.34], "Si": [2.38, 2.61, 2.62, 2.69, 2.78]}, "next_atom_beyond_those_A": 3.02, "Voronoi_volume_A3": 15.1}, "nearest_atom_to_that_site_now_A": 2.35, "Ta_to_that_A": 2.46, "over_the_lowest_form_eV": {"r²SCAN": 0.91}}, {"form": "D", "Ta": {"height_A": 1.07, "neighbours_A": {"Si": [2.56, 2.68, 2.68, 2.7, 2.81, 2.89, 3.29], "Ni": [2.56, 2.73, 2.74, 3.15, 3.31]}, "next_atom_beyond_those_A": 3.81, "Voronoi_volume_A3": 17.5, "from_the_nearest_Si_site_A": 0.84, "Bader_charge_e": 1.27}, "emptiest_Si_site_before_it_was_emptied": {"height_A": 1.16, "neighbours_A": {"Ni": [2.29, 2.35, 2.35], "Si": [2.47, 2.52, 2.66, 2.71]}, "next_atom_beyond_those_A": 2.92, "Voronoi_volume_A3": 16.0}, "nearest_atom_to_that_site_now_A": 2.28, "Ta_to_that_A": 3.6, "host_atoms_well_off_their_sites": 1, "over_the_lowest_form_eV": {"r²SCAN": 1.02}}, {"form": "E", "Ta": {"height_A": 0.02, "neighbours_A": {"Si": [2.45, 2.61, 2.62, 2.72, 2.73, 2.83], "Ni": [2.45, 2.6, 2.8, 2.82, 2.99]}, "next_atom_beyond_those_A": 3.45, "Voronoi_volume_A3": 16.5, "from_the_nearest_Si_site_A": 1.03, "Bader_charge_e": 1.21}, "emptiest_Si_site_before_it_was_emptied": {"height_A": 1.16, "neighbours_A": {"Ni": [2.29, 2.35, 2.35], "Si": [2.47, 2.52, 2.66, 2.71]}, "next_atom_beyond_those_A": 2.92, "Voronoi_volume_A3": 16.0}, "nearest_atom_to_that_site_now_A": 2.18, "Ta_to_that_A": 2.48, "host_atoms_well_off_their_sites": 1, "over_the_lowest_form_eV": {"r²SCAN": 1.26}}], "main_hops": [{"hop": 1, "between_forms": ["one that isn't listed", "one that isn't listed"], "atoms_that_move_A": [["Ta", 2.27]], "Ta_at_the_top": {"height_A": 0.05, "neighbours_A": {"Si": [2.43, 2.44, 2.69, 2.82, 2.94], "Ni": [2.51, 2.73, 2.88]}, "next_atom_beyond_those_A": 3.11, "Voronoi_volume_A3": 17.3, "Bader_charge_e": 1.1}, "top_over_the_lowest_form_eV": {"r²SCAN": 1.86}}, {"hop": 2, "between_forms": ["D", "C"], "atoms_that_move_A": [["Ta", 2.02], ["Ni", 1.02], ["Si", 0.96]], "Ta_at_the_top": {"height_A": 0.82, "neighbours_A": {"Si": [2.46, 2.52, 2.55, 2.63], "Ni": [2.67, 2.68, 2.75, 2.98]}, "next_atom_beyond_those_A": 3.28, "Voronoi_volume_A3": 17.9, "Bader_charge_e": 1.18}, "top_over_its_two_ends_eV": {"r²SCAN": [0.9, 1.01]}, "top_over_the_lowest_form_eV": {"r²SCAN": 1.92}}, {"hop": 3, "between_forms": ["E", "B"], "atoms_that_move_A": [["Si", 2.86], ["Ta", 1.48], ["Ni", 1.02]], "Ta_at_the_top": {"height_A": 0.1, "neighbours_A": {"Ni": [2.42, 2.54, 2.76, 2.89, 2.97], "Si": [2.5, 2.57, 2.68, 2.77, 2.9, 3.05]}, "next_atom_beyond_those_A": 3.53, "Voronoi_volume_A3": 16.0, "Bader_charge_e": 1.25}, "top_over_its_two_ends_eV": {"r²SCAN": [0.69, 1.28]}, "top_over_the_lowest_form_eV": {"r²SCAN": 1.95}}], "lowest_route_along_[001]": {"hops_in_a_repeat": 13, "repeat_A": {"[001]": 5.39, "[1-30]": 0.0}, "highest_hop": 2, "migration_barrier_eV": {"r²SCAN": 1.92, "PBEsol": 2.02, "RPBE": 1.73}}, "lowest_route_along_[1-30]": {"hops_in_a_repeat": 24, "repeat_A": {"[001]": 5.39, "[1-30]": 8.52}, "highest_hop": 3, "migration_barrier_eV": {"r²SCAN": 1.95, "PBEsol": 2.05, "RPBE": 1.73}}}], "result": {"in the perfect crystal": {"migration_barrier_eV": {"r²SCAN": 1.66, "PBEsol": 1.44, "RPBE": 1.52}}, "along [001]": {"migration_barrier_eV": {"r²SCAN": 1.92, "PBEsol": 2.02, "RPBE": 1.73}}, "along [1-30]": {"migration_barrier_eV": {"r²SCAN": 1.95, "PBEsol": 2.05, "RPBE": 1.73}}, "easiest_top_over_the_lowest_state_in_the_perfect_crystal_eV": {"r²SCAN": 1.49, "PBEsol": 1.22, "RPBE": 1.21}, "easiest_direction_less_the_perfect_crystal_eV": {"r²SCAN": 0.26, "PBEsol": 0.58, "RPBE": 0.21}, "with_the_segregation_energy_counted": {"about": "That difference plus the segregation energy is the change in the activation energy of the flux that this defect carries, while it's dilute and in equilibrium with the perfect crystal. A strongly bound one soon fills its sites, and then gains less. Another defect may carry more."}, "log10_rates": {"about": "The common logarithm of (kT/h) exp(−E/kT), per second, with that migration barrier as E. The prefactor is assumed, and entropies and correlation are left out, so it may be off by a few powers of ten. It's for a defect that is already there.", "at_100_C": {"easiest direction": {"r²SCAN": -13.0, "PBEsol": -14.4, "RPBE": -10.5, "spread": 3.9}, "perfect crystal": {"r²SCAN": -9.5, "PBEsol": -6.6, "RPBE": -7.6, "spread": 2.9}}, "at_400_C": {"easiest direction": {"r²SCAN": -1.2, "PBEsol": -2.0, "RPBE": 0.2, "spread": 2.2}, "perfect crystal": {"r²SCAN": 0.7, "PBEsol": 2.4, "RPBE": 1.8, "spread": 1.7}}}}, "structures": {"of": "Ta in place of Si, with one Si vacancy, at the boundary, relaxed in r²SCAN", "cell_A": [[5.3861, 8.5162, 0.0], [-5.3861, 8.5162, 0.0], [0.0, 0.0, 24.5604]], "boundary_at_z_A": 12.28, "symbols": "Ni Ni Ni Ni Ni Ni Ni Ni Ni Ni Si Si Si Si Si Si Si Si Si Si Si Si Si Si Si Si Ni Ni Ni Ni Ni Ni Ni Ni Ni Ni Ni Ni Ni Ni Ni Ni Ni Ni Ni Ni Ni Ni Ni Ni Ni Ni Ni Ni Ni Ni Ni Ni Ni Ni Ni Ni Ni Ni Ni Ni Ni Ni Ni Ni Ni Ni Si Si Si Si Si Si Si Si Si Si Si Si Si Si Si Si Si Si Si Si Si Si Si Si Si Si Si Si Si Si Si Si Si Si Si Si Si Si Si Si Si Si Si Si Si Si Si Si Si Si Si Si Si Si Si Si Si Si Si Si Si Si Si Si Si Si Si Si Si Si Si Si Si Si Si Si Si Si Si Si Si Si Si Si Si Si Si Si Si Si Si Si Si Si Ta", "lowest_form_A": [[2.83, 5.17, 0.98], [0.07, 2.16, 1.95], [5.24, 6.17, 22.59], [2.83, 0.36, 23.68], [1.24, 7.05, 24.38], [2.83, 13.69, 0.98], [0.07, 10.68, 1.95], [5.24, 14.68, 22.59], [2.83, 8.87, 23.68], [1.24, 15.56, 24.38], [1.49, 0.48, 1.1], [3.96, 0.62, 1.16], [1.39, 1.93, 22.72], [4.0, 2.03, 22.74], [3.91, 4.52, 23.6], [1.41, 4.79, 23.68], [4.14, 7.03, 24.36], [0.13, 2.95, 24.47], [1.49, 9.0, 1.1], [3.96, 9.14, 1.16], [1.39, 10.44, 22.72], [4.0, 10.54, 22.74], [3.91, 13.04, 23.6], [1.41, 13.3, 23.68], [4.14, 15.54, 24.36], [0.13, 11.46, 24.47], [2.79, 8.32, 3.03], [0.1, 5.73, 3.68], [2.77, 3.23, 4.52], [0.11, 0.63, 5.5], [2.8, 6.59, 6.3], [0.09, 4.06, 7.08], [2.83, 1.48, 7.94], [0.07, 7.42, 8.78], [2.83, 4.85, 9.61], [0.18, 2.36, 10.38], [2.56, 8.15, 11.39], [4.99, 1.11, 12.53], [2.91, 3.72, 13.39], [4.16, 6.98, 15.57], [2.56, 0.18, 15.22], [5.28, 2.79, 16.01], [2.57, 5.3, 16.85], [5.3, 7.91, 17.71], [2.62, 1.95, 18.53], [5.32, 4.5, 19.29], [2.57, 7.09, 20.21], [5.35, 1.13, 21.04], [2.61, 3.71, 21.82], [2.78, 16.84, 3.03], [0.1, 14.24, 3.66], [2.79, 11.74, 4.52], [0.11, 9.16, 5.45], [2.77, 15.1, 6.29], [0.09, 12.56, 7.02], [2.81, 10.0, 7.97], [0.09, 15.92, 8.91], [2.73, 13.41, 9.66], [0.16, 10.95, 10.4], [2.8, 16.82, 11.4], [4.01, 10.02, 12.08], [2.56, 11.95, 13.3], [5.31, 14.79, 14.27], [2.47, 8.8, 15.16], [5.33, 11.28, 15.88], [2.56, 13.84, 16.73], [5.27, 16.4, 17.69], [2.65, 10.46, 18.49], [5.28, 13.0, 19.25], [2.59, 15.6, 20.2], [5.35, 9.63, 21.05], [2.61, 12.21, 21.83], [1.44, 6.65, 2.04], [4.09, 6.66, 2.15], [4.1, 4.0, 2.64], [1.47, 4.01, 2.65], [1.41, 1.51, 3.72], [4.14, 1.52, 3.73], [1.42, 7.43, 4.61], [4.16, 7.45, 4.65], [1.44, 4.9, 5.37], [4.12, 4.9, 5.35], [4.12, 2.35, 6.22], [1.46, 2.35, 6.25], [4.16, 8.28, 7.2], [1.45, 8.3, 7.13], [4.16, 5.73, 7.98], [1.45, 5.73, 7.96], [1.47, 3.19, 8.76], [4.16, 3.18, 8.77], [1.5, 0.61, 9.67], [4.17, 0.68, 9.8], [4.11, 6.53, 10.7], [1.42, 6.49, 10.47], [1.6, 3.94, 11.42], [4.15, 4.01, 11.46], [0.92, 1.31, 12.21], [3.86, 8.0, 13.36], [1.23, 7.98, 13.34], [3.93, 1.91, 14.34], [1.48, 2.09, 14.31], [1.34, 4.56, 14.98], [4.04, 4.68, 15.13], [1.34, 7.02, 15.95], [3.94, 1.07, 16.83], [1.24, 1.06, 16.85], [3.94, 3.66, 17.64], [1.25, 3.61, 17.59], [1.26, 6.21, 18.49], [3.94, 6.23, 18.42], [1.26, 0.24, 19.35], [3.96, 0.25, 19.38], [1.26, 2.83, 20.17], [3.98, 2.82, 20.18], [3.94, 5.38, 20.94], [1.24, 5.36, 20.97], [3.96, 7.94, 21.87], [1.31, 7.91, 22.08], [1.44, 15.17, 2.04], [4.09, 15.18, 2.15], [4.1, 12.52, 2.64], [1.48, 12.52, 2.65], [1.43, 10.03, 3.7], [4.16, 10.02, 3.75], [1.41, 15.95, 4.61], [4.15, 15.97, 4.65], [1.45, 13.41, 5.35], [4.13, 13.42, 5.37], [4.13, 10.86, 6.25], [1.47, 10.86, 6.24], [4.13, 16.81, 7.12], [1.44, 16.8, 7.19], [4.1, 14.24, 7.98], [1.41, 14.25, 7.98], [1.45, 11.73, 8.73], [4.13, 11.73, 8.81], [1.41, 9.12, 9.61], [4.09, 9.12, 9.82], [4.06, 15.14, 10.48], [1.36, 15.11, 10.78], [1.35, 12.72, 11.44], [3.94, 12.31, 11.41], [1.7, 10.26, 11.9], [5.35, 14.04, 12.21], [3.93, 16.44, 13.46], [1.53, 16.24, 13.29], [3.91, 10.41, 14.31], [1.13, 10.4, 14.3], [1.27, 12.98, 14.94], [3.94, 13.0, 14.95], [3.96, 15.54, 15.96], [1.05, 15.49, 15.8], [3.97, 9.48, 16.73], [1.23, 9.59, 16.86], [3.95, 12.14, 17.53], [1.28, 12.15, 17.62], [1.27, 14.73, 18.45], [3.9, 14.7, 18.45], [1.27, 8.77, 19.34], [3.97, 8.76, 19.36], [1.28, 11.34, 20.17], [3.98, 11.32, 20.17], [3.94, 13.88, 20.96], [1.25, 13.88, 20.99], [3.97, 16.46, 21.87], [1.31, 16.42, 22.07], [5.28, 5.82, 13.07]], "top_of_the_easiest_route_A": [[2.83, 5.17, 0.98], [0.07, 2.16, 1.95], [5.24, 6.17, 22.59], [2.83, 0.36, 23.68], [1.24, 7.05, 24.38], [2.83, 13.69, 0.98], [0.07, 10.68, 1.95], [5.24, 14.68, 22.59], [2.83, 8.87, 23.68], [1.24, 15.56, 24.38], [1.49, 0.48, 1.1], [3.96, 0.62, 1.16], [1.39, 1.93, 22.72], [4.0, 2.03, 22.74], [3.91, 4.52, 23.6], [1.41, 4.79, 23.68], [4.14, 7.03, 24.36], [0.13, 2.95, 24.47], [1.49, 9.0, 1.1], [3.96, 9.14, 1.16], [1.39, 10.44, 22.72], [4.0, 10.54, 22.74], [3.91, 13.04, 23.6], [1.41, 13.3, 23.68], [4.14, 15.54, 24.36], [0.13, 11.46, 24.47], [2.81, 8.3, 3.02], [0.13, 5.7, 3.65], [2.83, 3.19, 4.46], [0.16, 0.6, 5.44], [2.84, 6.52, 6.26], [0.21, 3.99, 7.0], [2.9, 1.47, 7.88], [0.17, 7.36, 8.77], [2.89, 4.82, 9.64], [0.21, 2.3, 10.35], [2.52, 8.28, 11.53], [4.05, 1.54, 12.06], [2.58, 3.34, 13.29], [5.1, 6.23, 14.28], [2.55, 0.24, 15.26], [5.23, 2.77, 16.0], [2.53, 5.32, 16.79], [5.23, 7.91, 17.69], [2.56, 1.97, 18.54], [5.26, 4.51, 19.28], [2.56, 7.09, 20.2], [5.32, 1.13, 21.05], [2.6, 3.71, 21.84], [2.81, 16.82, 3.02], [0.13, 14.23, 3.65], [2.84, 11.71, 4.52], [0.16, 9.12, 5.43], [2.86, 15.08, 6.25], [0.14, 12.52, 6.97], [2.88, 9.9, 7.92], [0.17, 15.9, 8.77], [2.88, 13.28, 9.41], [0.18, 10.86, 10.27], [2.73, 16.62, 11.23], [4.77, 9.68, 12.42], [2.3, 12.11, 13.45], [5.25, 14.84, 14.22], [2.52, 8.76, 15.29], [5.21, 11.34, 15.92], [2.53, 13.86, 16.81], [5.23, 16.41, 17.71], [2.59, 10.48, 18.56], [5.25, 13.02, 19.29], [2.55, 15.62, 20.21], [5.33, 9.64, 21.06], [2.6, 12.22, 21.84], [1.46, 6.65, 2.03], [4.12, 6.65, 2.14], [4.12, 4.0, 2.62], [1.5, 3.99, 2.63], [1.45, 1.49, 3.68], [4.18, 1.48, 3.72], [1.46, 7.39, 4.59], [4.19, 7.43, 4.62], [1.51, 4.86, 5.31], [4.17, 4.85, 5.32], [4.18, 2.32, 6.17], [1.54, 2.3, 6.18], [4.2, 8.21, 7.12], [1.51, 8.23, 7.1], [4.21, 5.7, 7.99], [1.54, 5.68, 7.96], [1.54, 3.16, 8.74], [4.2, 3.2, 8.72], [1.52, 0.57, 9.54], [4.17, 0.58, 9.72], [1.59, 6.51, 10.5], [1.59, 3.97, 11.32], [4.14, 3.86, 11.46], [1.62, 1.43, 11.97], [5.95, 5.1, 12.53], [3.78, 7.97, 13.54], [1.27, 7.93, 13.47], [3.91, 1.84, 14.32], [1.09, 1.8, 14.28], [1.23, 4.46, 14.89], [3.81, 4.45, 14.98], [3.88, 7.04, 15.99], [1.17, 7.01, 15.99], [3.89, 1.08, 16.86], [1.18, 1.1, 16.84], [3.88, 3.65, 17.62], [1.19, 3.64, 17.6], [1.22, 6.2, 18.5], [3.88, 6.2, 18.49], [1.22, 0.25, 19.37], [3.92, 0.27, 19.39], [1.23, 2.84, 20.2], [3.95, 2.83, 20.19], [3.92, 5.37, 20.98], [1.23, 5.35, 20.99], [3.95, 7.94, 21.87], [1.3, 7.92, 22.08], [1.46, 15.17, 2.03], [4.12, 15.16, 2.14], [4.12, 12.5, 2.63], [1.5, 12.5, 2.65], [1.45, 10.02, 3.68], [4.18, 10.0, 3.73], [1.46, 15.91, 4.59], [4.2, 15.95, 4.61], [1.5, 13.39, 5.32], [4.2, 13.37, 5.34], [4.19, 10.81, 6.23], [1.52, 10.8, 6.21], [4.21, 16.77, 7.13], [1.51, 16.77, 7.12], [4.26, 14.18, 7.89], [1.47, 14.2, 7.87], [1.51, 11.63, 8.63], [4.26, 11.61, 8.71], [1.49, 9.07, 9.62], [4.12, 9.06, 9.8], [4.14, 15.01, 10.4], [1.62, 14.8, 10.43], [1.85, 12.21, 11.15], [4.12, 11.83, 11.84], [0.98, 9.94, 12.13], [5.25, 13.93, 12.19], [3.72, 16.52, 13.33], [3.81, 10.52, 14.27], [1.2, 10.41, 14.43], [1.1, 13.09, 15.1], [3.83, 13.09, 14.97], [3.88, 15.56, 15.94], [1.16, 15.58, 15.88], [3.92, 9.63, 16.86], [1.18, 9.6, 16.93], [3.89, 12.18, 17.61], [1.23, 12.16, 17.64], [1.22, 14.75, 18.48], [3.88, 14.72, 18.49], [1.23, 8.77, 19.38], [3.94, 8.78, 19.39], [1.24, 11.36, 20.2], [3.96, 11.34, 20.2], [3.92, 13.9, 20.98], [1.23, 13.88, 20.99], [3.95, 16.46, 21.87], [1.3, 16.43, 22.09], [4.98, 7.2, 11.46]]}, "notes_on_the_results": {"doubts": ["For Ta in place of Si, with one Si vacancy, at the boundary: its lowest form has an atom on another element's site, and might come apart. Such forms weren't sought systematically, so other cells may have one that was missed. In r²SCAN, at the relaxations' settings, it lies 0.28 eV under the lowest relaxed form with none, from which its barriers would be that much lower. The relaxed hops of its routes don't pass that form, so its barriers assume equilibrium between the forms, and leaving it may take more."]}, "run_times": ["search for forms and paths on the learned potential PET-MAD, 2 runs (167 atoms): 71 to 11,770 s each on 16 vCPUs (AMD EPYC, AMD EPYC 9755).", "r²SCAN relaxations of forms, paths and saddles in the DFT code, 28 runs (167 atoms): 15 to 181 s each on one H100.", "force constants on the learned potential PET-MAD, from which DFT's optimiser starts, 22 runs (167 atoms): 54 to 411 s each on 8 vCPUs (AMD EPYC, AMD EPYC 9755, Intel Xeon).", "search for forms and paths on the learned potential PET-MAD, 26 runs (95 to 167 atoms): 3 to 1,147 s each on 8 vCPUs (AMD EPYC, AMD EPYC 9755, Intel Xeon).", "r²SCAN single point, with a search for lower electronic states, in the DFT code, 9 runs (95 to 167 atoms): 35 to 48 s each on one H100.", "PBEsol stresses of the perfect crystal, for its lattice, in the DFT code (3 atoms): 6 s on 16 vCPUs (AMD EPYC).", "PBEsol single point, with a search for lower electronic states, in the DFT code, 3 runs (167 atoms): 24 to 30 s each on one H100.", "RPBE stresses of the perfect crystal, for its lattice, in the DFT code (3 atoms): 6 s on 16 vCPUs (AMD EPYC).", "RPBE single point, with a search for lower electronic states, in the DFT code, 3 runs (167 atoms): 21 to 29 s each on one H100.", "r²SCAN single point, with a search for lower electronic states, in the DFT code (168 atoms): 42 s on one H200.", "PBEsol single point, with a search for lower electronic states, in the DFT code (168 atoms): 24 s on one H200.", "RPBE single point, with a search for lower electronic states, in the DFT code (168 atoms): 18 s on one H200.", "r²SCAN relaxations of forms, paths and saddles in the DFT code, 5 runs (95 atoms): 53 to 425 s each on 8 vCPUs (AMD EPYC 9755).", "r²SCAN single point, with a search for lower electronic states, in the DFT code, 5 runs (95 to 96 atoms): 468 to 710 s each on 8 vCPUs (AMD EPYC, AMD EPYC 9755).", "r²SCAN single point, with a search for lower electronic states, in the DFT code, in which at least one calculation stopped for want of memory (95 atoms): 841 s on 8 vCPUs (AMD EPYC 9755).", "PBEsol single point, with a search for lower electronic states, in the DFT code, 3 runs (95 to 96 atoms): 187 to 212 s each on 8 vCPUs (AMD EPYC, AMD EPYC 9755).", "RPBE single point, with a search for lower electronic states, in the DFT code, 3 runs (95 to 96 atoms): 194 to 208 s each on 8 vCPUs (AMD EPYC, AMD EPYC 9755)."]}